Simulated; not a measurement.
{"formula": "LaInTeO6", "space_group": "P-31c", "property": "spin–orbit splittings at the band edges", "method": {"name": "r²SCAN with spin–orbit coupling", "program": "dft", "known_error": "In our tests on 11 semiconductors with no atom heavier than tellurium, r²SCAN's split-off energies were typically 5% under the measured ones (in Carrier and Wei, arXiv:cond-mat/0403409), while its gaps are usually too narrow, and its spin splittings have had only one test against measurement (Sakano et al., arXiv:1205.3005)."}, "notes": ["The bands, and so the gap, were made self-consistent with spin–orbit coupling, with no atom moved.", "The crystal has an inversion, which with time reversal keeps every level twofold, so no band's spins are split.", "Coordinates of k are in the reciprocal axes of the conventional cell.", "The remaining notes are on the crystal's structure and ground state.", "The gap in r²SCAN is typically 20 to 30% too narrow, by our tests."], "structure": {"cell": {"a": 5.41, "c": 10.24}, "sites": [["La", "2b", 0, 0, 0], ["In", "2c", "1/3", "2/3", 0.25], ["Te", "2d", "2/3", "1/3", 0.25], ["O", "12i", 0.0322, 0.381, 0.6424]], "relaxed_in": "r²SCAN", "starting_structure": "a calculated one from the Alexandria database"}, "values": {"r²SCAN_gap_without_the_coupling_eV": 3.67, "r²SCAN_gap_with_the_coupling_eV": 3.68, "valence_top_at": "near k = (0.33, 0.33, 0.46)", "conduction_bottom_at": "Γ", "valence_spin_splitting_meV": 0, "valence_spin_splitting_coefficient_α_eV_Å": 0, "conduction_spin_splitting_meV": 0, "conduction_spin_splitting_coefficient_α_eV_Å": 0}, "ground_state": {"method": "r²SCAN", "program": "dft", "energy_above_hull_meV_per_atom": 11, "magnetic_order": "none"}, "notes_on_the_results": {"notes": ["Without the coupling, neither edge is a threefold level that lies clear of the other bands, so no split-off energy is given."]}, "run_times": {"this_property": ["r²SCAN+SOC single point with band energies (18 atoms, 48 k-points, with a search for the band edges over many further k-points): 16 s on 16 vCPUs (AMD EPYC)."]}}